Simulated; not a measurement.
{"formula": "Y11Cu4Zn9", "space_group": "Cmmm", "property": "orbital make-up of the electronic states", "method": {"name": "r²SCAN, with Löwdin's projections of the states", "program": "our DFT code", "known_error": "In our tests on 61 crystals, our DFT code and VASP agreed within 0.05 eV on a centre and 1 point on a share nine times in ten, but another choice of orbitals often changes a share by 10 to 60% of itself, and typically moves a centre by 0.1 eV, or by 0.3 for an early metal's d and 0.7 for a metal's p."}, "notes": ["Our DFT code projects the states on free atoms' orbitals, made orthogonal by Löwdin's method, and our own script averages over energy, so counts and shares are approximate.", "A shell's centre is the mean energy of the middle 80% of its filled states, over all its element's atoms, and its marks are the means around their 10% and 90% points. Its count includes its share of the bonds, so a formally empty shell has one too.", "In our tests against measurement (in arXiv:1505.05245 and arXiv:2007.11150), r²SCAN put the d states of Zn and Cd 1.6 to 3.2 eV too high.", "Energies are from the Fermi level, and states are counted down to −12 eV, or −17 for Y 4d and Zn 3d. A shell may have gaps between its marks, so its centre is a mean and needn't be a level. Weight in a distant band can pull a mark far out, and the centre too.", "Densities of states are of both spins, and are converged to about 5%, except beside narrow peaks and in dips. Those at the Fermi level are averaged over about 0.1 eV, so beside a steep edge they take in its tail.", "The rest of the states lies in shells that aren't named, such as most elements' outer s, or in no orbital, as between the atoms. Most metals' empty p shells aren't projected on, so their neighbours' counts and shares take in part of that weight.", "The d shell of Y is wide enough to take in part of the neighbours' states, so its weight in the filled states and at the Fermi level can be too high."], "structure": {"cell": {"a": 13.854, "b": 20.821, "c": 3.575}, "sites": [["Y", "2a", 0, 0, 0], ["Y", "4g", 0.2929, 0, 0], ["Y", "4i", 0, 0.1691, 0], ["Y", "4i", 0, 0.3674, 0], ["Y", "8p", 0.2414, 0.171, 0], ["Cu", "8q", 0.1499, 0.4013, 0.5], ["Zn", "2c", 0.5, 0, 0.5], ["Zn", "8q", 0.1023, 0.2667, 0.5], ["Zn", "8q", 0.1434, 0.0712, 0.5]], "relaxed_in": "r²SCAN", "starting_structure": "a calculated one from the Alexandria database"}, "values": {"filled_shells": {"Y 4d": {"electrons_per_atom": 2.5, "centre_eV": -1.79, "lower_mark_eV": -4.6, "upper_mark_eV": -0.3}, "Cu 3d": {"electrons_per_atom": 9.7, "centre_eV": -3.56, "lower_mark_eV": -4.0, "upper_mark_eV": -3.2}, "Zn 3d": {"electrons_per_atom": 9.9, "centre_eV": -7.1, "lower_mark_eV": -7.2, "upper_mark_eV": -7.0}}, "states_at_the_fermi_level_per_eV_per_atom": 0.69, "mean_states_per_eV_per_atom_in_ranges_from_the_fermi_level": {"−1.5 to 0 eV": 0.66, "−0.3 to 0 eV": 0.72, "0 to 0.3 eV": 0.74, "0 to 1.5 eV": 0.62}, "shares_at_the_fermi_level_percent": {"Y 4d": 66, "Cu 3d": 2, "Zn 3d": 1, "the rest": 32}, "states_at_the_fermi_level_per_eV_per_atom_of_its_element": {"Y 4d": 0.99, "Cu 3d": 0.068, "Zn 3d": 0.012}}, "ground_state": {"method": "r²SCAN", "program": "our DFT code", "energy_above_hull_meV_per_atom": 36, "magnetic_order": "none"}, "notes_on_the_results": {"notes": ["Within 1.5 eV of the Fermi level the density of states, per eV and atom and averaged over about 0.1 eV, is highest (0.75) at +0.15 eV. Within 1.5 eV of the Fermi level it is lowest (0.41) at the lower end of that range."]}, "run_times": {"this_property": ["Our DFT code, r²SCAN single point with density of states (24 atoms, 90 k-points, 648-point k-mesh for the density of states): 2.4 min on 16 vCPUs (Intel Xeon)."]}}